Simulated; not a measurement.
{"formula": "Ag3CoF6", "space_group": "Immm", "property": "magnetic ground state among collinear orders", "method": {"name": "r²SCAN+U (U = 2.3 eV on Co)", "program": "dft", "known_error": "On oxides and halides with a U in our tests, it told rightly whether a magnet has a net moment or is an antiferromagnet in 158 of 184, missed measured ordered moments by 0.3 μB on average, and gave an order to 10 of 11 that really have none. Its competing phases and elements may have used any of our builds. Put on one zero, their energies agreed within 0.13 meV per atom in nine of ten, but about one magnetic run in fifty ended in another state."}, "notes": ["r²SCAN+U puts Cu's and Ag's filled d levels too high, so such a compound's gap is typically 1 to 2 eV too narrow, and can close."], "structure": {"cell": {"a": 5.41, "b": 6.255, "c": 8.271}, "sites": [["Ag", "2a", 0, 0, 0], ["Ag", "4j", 0.5, 0, 0.2797], ["Co", "2c", 0.5, 0.5, 0], ["F", "4i", 0, 0, 0.2776], ["F", "8n", 0.2572, 0.295, 0]], "relaxed_in": "r²SCAN+U (U = 2.3 eV on Co)", "starting_structure": "a calculated one from the Open Quantum Materials Database"}, "values": {"magnetic_order": "none", "kind_of_order_is_decided_in_this_method": true, "net_moment_μB_per_formula_unit": 0.0}, "ground_state": {"method": "r²SCAN+U", "program": "dft", "energy_above_hull_meV_per_atom": 92}, "notes_on_the_results": {"notes": ["The crystal's relaxation began in space group Fm-3m with 10 atoms in the primitive cell, and didn't keep that symmetry.", "The crystal lies 92 meV per atom above another structure of this formula, one from Alexandria in space group P2_1/c.", "This is the lowest state found from seven collinear starts. With the two compared states relaxed and with the full k-points, this state lies 83 meV per Co below parallel spins. Of the final runs with clear moments, the lowest is antiferromagnetic, with moments of up to 3.1 μB, and lies 65 meV per Co above the ground state.", "A run that starts from free atoms' orbitals, with high parallel spins, ends instead in a metal with moments of 3.0 μB. That lies 137 meV per atom above the lowest state that a search of the orbitals finds, with both on a starting guess that a learned potential had relaxed and DFT hadn't."]}}